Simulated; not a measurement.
{"property": "formation energy and charge levels of a defect in a 2D semiconductor or insulator", "host": "monolayer h-BN (honeycomb)", "formula": "BN", "defect": "Br on a site of N beside a vacancy on a site of N", "symbol": "Br_N–v_N", "series": ["Atoms on a site of N, beside a vacancy on a site of N, in monolayer h-BN, with what is put in changing", "Monolayers with Br on the site of an anion beside a vacancy on the site of an anion, with the host changing"], "method": "Plane-wave PAW DFT in our DFT code, on a free-standing monolayer that repeats only in its plane, with no symmetry and no vibrations. r²SCAN+rVV10 made 68 rough relaxations in a cell of 50 sites at one k-point, from different sites, remade bonds, random moves and net spins, and from the lowest neutral shapes among 120 relaxations in a learned potential. The search had no starts from the learned potential PET-MAD. In 3,051 other cases its starts gave a neutral form over 0.1 eV (4% of a typical gap) below the other first starts' in 1.0%, and such a form of another defect in 2.4%. That test covered only neutral states. r²SCAN+rVV10 relaxed the lowest few at each charge in the main cell of 162 sites at Γ, and HSE06, which has no dispersion here, relaxed the lowest few of those, and each charge's shape at the next. r²SCAN+rVV10 also tried HSE06's lowest. rev-vdW-DF2 relaxed only r²SCAN+rVV10's lowest, or failing that HSE06's. Each of these three functionals has its own lattice, which is held. Forces were brought under 0.025 eV/Å. The charges from −2 to +2 were tried. The screened hybrid is a single point on HSE06's structure. It is r²SCAN with a share of exact exchange that follows the sheet's calculated screening, from 18% at short range to 100% at long range. Spin–orbit coupling is only in the values that name it, which are single points with any moment along the normal. Each listed charge's lowest state in the main cell was tested by our DFT code's search for lower electronic states. A charged cell is corrected to a lone defect by our own form of the dielectric-slab correction (after Komsa and others, Phys. Rev. X 4, 031044), with r²SCAN+rVV10's static polarisabilities and the far atoms' potentials. VASP 6.6.1 repeated r²SCAN+rVV10's structures as single points.", "lab_check_and_known_error": "This kind missed its lab check for levels, sites and ionisation energies, and passed it for the type of doping. The levels were measured by tunnelling in Mo and W dichalcogenides on substrates, while these sheets are free, and are themselves uncertain by 0.1 to 0.35 eV. With spin–orbit shifts added, HSE06's one-electron levels missed 21 measured depths by 0.30 eV on average (14% of the gap, against a mark of 10%), mostly by being shallower, and ordered 87% of clearly different pairs rightly. Its charge transition levels missed 12 by 0.29 eV (15%), the screened hybrid's by 0.27 (14%), and both ordered only 55% rightly. HSE06 had the measured type of doping in 24 of 26 cases, and the site, shape or spin in 10 of 14, some of them measured on thicker crystals, and two hosts' ionisation energies missed by 3% on average. Before doubtful measurements were set aside those were 25 of 29, 10 of 15 and, for three hosts, 6%. No formation energy was checked against a measurement. In r²SCAN+rVV10, and mostly in Mo and W dichalcogenides, a cell about twice as large moved formation energies and levels by 0.02 eV on average (under 1% of the mean energy or gap), though a shallow carrier's can move by 0.2. In that functional VASP repeated 49 formation energies to 0.02 eV on average (0.7% of their mean size), and 99 levels to under 0.01 eV (0.3% of the gap). In 59 cases from across this kind, a search with three times the starts found an HSE06 state that was over 0.1 eV lower (4% of a typical gap) at 10 of 195 charges, by up to 0.85 eV, though at none in a Mo or W dichalcogenide.", "definitions": "A defect counts as named while its guests stay near their sites and no other atom leaves its own by most of a bond. Other defects of the same atoms, such as swaps, weren't searched in full. Charge transition levels are thermodynamic, between the lowest shapes and spins found at each charge, and include the weakly screened energy of charging a sheet in vacuum. Of the band gaps, only the screened hybrid's and G₀W₀'s have that energy too, so a level just beyond another method's edge (a negative depth) can be inside a free sheet's gap. The screened hybrid's depths can be a few tenths of an eV too large, as its gap is mostly wider than G₀W₀'s and lacks spin–orbit coupling. A substrate or a dielectric would narrow the gap, and make donors and acceptors shallower. A carrier spreads over the cell if its mean weight on the outer half of the atoms is over 60% of that on all. A charge that is only such a carrier isn't counted, and a method that doesn't hold a charge has no value for its levels. A defect that is positive at mid-gap acts as a donor, and one that is negative as an acceptor, while a neutral one may still be a deep trap. There two charges are given where a level lies within 0.1 eV, and a neutral defect's spread carrier counts as given up. The screening length is 2π times the in-plane polarisability. One-electron levels are Kohn–Sham eigenvalues above that method's valence band, aligned by the far atoms with no charge correction. They're among the ten bands on either side of the last filled one, less those that spread over the cell. Without spin or spin–orbit coupling each holds two electrons. HSE06's solid reservoirs have r²SCAN+rVV10's cells, which are scaled to its own minimum unless they hold layers, chains or molecules. In a limit that is rich in one of the host's elements, the monolayer sets the other's, and no further compound is considered. A method in which the monolayer is unstable against its elements has no such limits. Heights count from the bent sheet, and nearest atoms are in Å from the defect's middle, with z along the normal. Moments are Hirshfeld's. A small v is a vacancy.", "notes": ["The bottom of this sheet's conduction band is a weakly bound state near the vacuum level, so depths from it are less sure.", "Br_N–v_N(-1) bends or strains the whole cell, so its energy depends on the cell's size.", "In HSE06 the level to the charge +2 lies well inside the valence band, and isn't listed.", "At the charge -2, r²SCAN+rVV10 didn't hold a further electron at the defect."], "host_values": {"lattice_constants_Å": {"HSE06": [2.495], "r²SCAN+rVV10": [2.499], "rev-vdW-DF2": [2.509]}, "bonds_in_HSE06_Å": {"B–N": [1.44]}, "band_gap_eV": {"HSE06": 5.67, "screened hybrid": 7.72, "r²SCAN+rVV10": 5.21, "rev-vdW-DF2": 4.36, "r²SCAN+rVV10 with spin–orbit coupling": 5.21, "G₀W₀ from r²SCAN, on HSE06's structure": 7.34}, "valence_band_from_the_vacuum_eV": {"HSE06": -6.57, "screened hybrid": -7.85, "r²SCAN+rVV10": -6.04, "rev-vdW-DF2": -5.97, "r²SCAN+rVV10 with spin–orbit coupling": -6.04}, "static_screening_length_in_r²SCAN+rVV10_Å": 8.6, "formation_energy_eV_per_formula_unit": {"HSE06": -2.67, "r²SCAN+rVV10": -2.69, "rev-vdW-DF2": -2.55}}, "formation_energy_when_neutral_eV": {"from solid Br (Cmce) and N₂ gas": {"HSE06": 11.05, "r²SCAN+rVV10": 11.22, "rev-vdW-DF2": 10.84, "r²SCAN+rVV10 in VASP": 11.22}, "on the two limits": "They are lower bounds, since a guest's own compounds with the host's elements may form first, which can raise them by several eV.", "B-rich, with Br from solid Br (Cmce)": {"HSE06": 5.71, "r²SCAN+rVV10": 5.84, "rev-vdW-DF2": 5.74}, "N-rich, with Br from solid Br (Cmce)": {"HSE06": 11.05, "r²SCAN+rVV10": 11.22, "rev-vdW-DF2": 10.84}}, "energy_to_part_it_into_its_two_neutral_defects_eV": {"HSE06": 2.24, "r²SCAN+rVV10": 2.14, "rev-vdW-DF2": 2.09}, "charge_with_the_Fermi_level_at_mid_gap": {"HSE06": "0", "screened hybrid": "0", "r²SCAN+rVV10": "0", "rev-vdW-DF2": "0"}, "charges_stable_within_the_gap": {"HSE06": [1, 0, -1], "screened hybrid": [1, 0, -1]}, "charge_transition_levels": [{"transition": "(+1/0)", "from_the_vacuum_eV": {"HSE06": -5.37, "screened hybrid": -5.49, "r²SCAN+rVV10": -5.34, "rev-vdW-DF2": -5.43, "r²SCAN+rVV10 with spin–orbit coupling": -5.35, "r²SCAN+rVV10 in VASP": -5.32}, "above_the_valence_band_eV": {"HSE06": 1.2, "screened hybrid": 2.36, "r²SCAN+rVV10": 0.7, "rev-vdW-DF2": 0.54, "r²SCAN+rVV10 with spin–orbit coupling": 0.7}, "below_the_conduction_band_eV": {"HSE06": 4.47, "screened hybrid": 5.36, "r²SCAN+rVV10": 4.51, "rev-vdW-DF2": 3.82, "r²SCAN+rVV10 with spin–orbit coupling": 4.51}}, {"transition": "(0/-1)", "from_the_vacuum_eV": {"HSE06": -3.09, "screened hybrid": -3.1, "r²SCAN+rVV10": -3.0, "rev-vdW-DF2": -3.28, "r²SCAN+rVV10 with spin–orbit coupling": -3.0, "r²SCAN+rVV10 in VASP": -2.99}, "above_the_valence_band_eV": {"HSE06": 3.48, "screened hybrid": 4.75, "r²SCAN+rVV10": 3.04, "rev-vdW-DF2": 2.69, "r²SCAN+rVV10 with spin–orbit coupling": 3.04}, "below_the_conduction_band_eV": {"HSE06": 2.19, "screened hybrid": 2.97, "r²SCAN+rVV10": 2.17, "rev-vdW-DF2": 1.67, "r²SCAN+rVV10 with spin–orbit coupling": 2.17}}], "agreement_of_the_methods": "HSE06, r²SCAN+rVV10 and rev-vdW-DF2 agree on the sign of the formation energy from the elements, and span 0.38 eV, or 3% of the largest. HSE06, screened hybrid, r²SCAN+rVV10 and rev-vdW-DF2 agree on its charge at mid-gap. From the vacuum, the 4 functionals' (+1/0) levels span 0.15 eV, or 3% of HSE06's gap. From the vacuum, the 4 functionals' (0/-1) levels span 0.28 eV, or 5% of HSE06's gap.", "states": [{"charge": 1, "method": "HSE06", "net_spin_μB": 0, "structure": "One B lies 0.67 Å along the normal and 0.69 Å sideways from a site of B, with 1 N at 1.43 Å, 1 B at 1.92 Å and 1 Br at 1.93 Å. One Br lies 2.45 Å along the normal and 0.55 Å sideways from a site of B, with 1 B at 1.93 Å. A site of N is empty, and around it B–B is 2.57 Å, against 2.50 Å in the perfect sheet. A site of N is empty, and around it B–B is 1.99 Å, against 2.50 Å in the perfect sheet. The sheet bends by 0.3 Å across the cell.", "Bader_charges_e": ["B +1.34", "Br -0.57"], "one_electron_levels_in_the_gap_eV": {"HSE06": ["2.64: empty, 74% on B, 17% on N, 9% on Br", "4.15: empty, 79% on B, 18% on N", "4.69: empty, 73% on B, 20% on N, 7% on Br", "5.25: empty, 74% on B, 20% on N, 7% on Br"], "r²SCAN+rVV10 with spin–orbit coupling": ["1.84 (×2): empty", "3.38 (×2): empty", "3.93 (×2): empty", "4.52 (×2): empty", "4.94 (×2): empty", "5.03 (×2): empty", "5.18 (×2): empty"]}, "charge_correction_eV": 0.85, "nearest_atoms": ["B -0.19 -0.67 -0.71", "Br 0.15 -0.01 -2.49", "B 0.56 2.20 0.05", "B -1.43 2.21 -0.02", "N -1.50 -0.80 -0.18", "B 2.08 0.03 -0.09", "B 0.80 -2.20 -0.09", "N 1.85 1.40 0.05", "B -1.64 -2.22 0.09", "N -2.69 1.43 -0.09", "B -2.75 -0.01 -0.13", "N 3.24 -0.73 -0.14", "N -0.39 -2.94 0.14", "N 2.05 -2.88 -0.13", "N 0.80 3.60 0.10", "N -1.62 3.63 0.01", "B 3.30 -2.19 -0.16", "B -0.41 4.39 0.06"], "next_states_found": [{"higher_by_eV": {"HSE06": 0.21}, "net_spin_μB": 0, "structure": "One B lies 0.63 Å sideways from a site of N, with 1 N at 1.57 Å and 2 B at 1.69 and 1.86 Å. One Br lies 1.59 Å along the normal and 0.06 Å sideways from a site of N, with 2 B at 2.04 and 2.06 Å. A site of B is empty. The sheet bends by 1.0 Å across the cell."}]}, {"charge": 0, "method": "HSE06", "net_spin_μB": 1, "structure": "One B lies 0.50 Å along the normal and 0.77 Å sideways from a site of N, with 1 N at 1.55 Å, 2 B at 1.78 and 1.99 Å and 1 Br at 2.01 Å. One Br lies 2.43 Å along the normal and 0.75 Å sideways from a site of N, with 1 B at 2.01 Å. A site of B is empty. A site of N is empty, and around it B–B is 1.97 Å, against 2.50 Å in the perfect sheet. The sheet bends by 0.3 Å across the cell.", "largest_moments_μB": ["B 0.31", "B 0.19", "B 0.16", "Br 0.12"], "Bader_charges_e": ["B +0.96", "Br -0.58"], "one_electron_levels_in_the_gap_eV": {"HSE06": ["1.17: up, filled, 65% on B, 18% on Br, 16% on N", "4.89: up, empty, 80% on B, 17% on N", "5.31: up, empty, 70% on B, 19% on N, 11% on Br", "3.38: down, empty, 76% on B, 13% on N, 12% on Br", "4.92: down, empty, 80% on B, 18% on N", "5.47: down, empty, 71% on B, 18% on N, 11% on Br"], "r²SCAN+rVV10 with spin–orbit coupling": ["1.09: filled", "2.66: empty", "4.08: empty", "4.12: empty", "4.52: empty", "4.71: empty"]}, "nearest_atoms": ["B -0.01 -0.64 -0.58", "Br 0.24 -0.16 -2.52", "B -1.47 2.26 -0.06", "B 0.49 2.27 0.00", "B 1.79 0.06 -0.14", "N -1.49 -0.78 -0.16", "B 0.67 -2.23 -0.20", "N -2.73 1.47 -0.12", "B -2.73 0.01 -0.14", "N 1.77 1.49 0.01", "N 3.07 -0.67 -0.17", "B -1.69 -2.19 0.05", "N -0.49 -2.96 0.12", "N 1.94 -2.88 -0.20", "N -1.69 3.68 -0.03", "N 0.71 3.68 0.06", "B 3.16 -2.12 -0.20", "B -0.49 4.44 0.03"]}, {"charge": -1, "method": "HSE06", "net_spin_μB": 0, "structure": "One B lies 0.38 Å along the normal and 0.57 Å sideways from a site of N, with 2 B at 1.66 and 1.76 Å, 1 N at 1.69 Å and 1 Br at 2.13 Å. One Br lies 2.49 Å along the normal and 0.83 Å sideways from a site of N, with 1 B at 2.13 Å. A site of B is empty. A site of N is empty, and around it B–B is 1.96 Å, against 2.50 Å in the perfect sheet. The sheet bends by 0.6 Å across the cell.", "Bader_charges_e": ["B +0.86", "Br -0.63"], "one_electron_levels_in_the_gap_eV": {"HSE06": ["0.20: filled, 73% on N, 18% on B, 9% on Br", "0.42: filled, 49% on Br, 29% on B, 22% on N", "0.81: filled, 48% on Br, 28% on N, 24% on B", "0.99: filled, 48% on Br, 41% on N, 11% on B", "2.39: filled, 67% on B, 22% on Br, 10% on N", "5.50: empty, 80% on B, 19% on N"], "r²SCAN+rVV10 with spin–orbit coupling": ["0.11 (×2): filled", "0.20 (×2): filled", "0.43 (×2): filled", "0.75 (×2): filled", "0.98 (×2): filled", "2.39 (×2): filled", "4.69 (×2): empty"]}, "charge_correction_eV": 0.99, "nearest_atoms": ["B 0.13 -0.68 -0.60", "Br 0.27 -0.02 -2.62", "B -1.50 2.22 0.05", "B 1.64 0.08 -0.12", "N -1.51 -0.81 -0.24", "B 0.45 2.25 0.13", "B 0.58 -2.28 -0.57", "B -2.73 -0.04 -0.13", "N -2.76 1.44 -0.03", "N 1.73 1.51 0.12", "N 2.98 -0.68 -0.15", "B -1.73 -2.23 -0.24", "N -0.58 -3.06 -0.38", "N -1.74 3.66 0.12", "N 1.87 -2.93 -0.48", "N 0.66 3.68 0.23", "B 3.06 -2.13 -0.31", "B -0.55 4.42 0.19"]}], "lowest_neutral_shapes_of_the_search": [{"method": "r²SCAN+rVV10, roughly, in the small cell", "above_the_lowest_eV": 0.0, "net_spin_μB": 1, "structure": "One B lies 0.48 Å along the normal and 0.78 Å sideways from a site of N, with 1 N at 1.56 Å, 1 B at 1.77 Å and 1 Br at 2.01 Å. From it, that site's other neighbours are 1 B at 2.06 Å. One Br lies 2.41 Å along the normal and 0.74 Å sideways from a site of B, with 1 B at 2.01 Å. From it, that site's other neighbours are 1 N at 3.00 Å. A site of N is empty, and around it B–B is 2.02 Å, against 2.50 Å in the perfect sheet. The sheet bends by 0.2 Å across the cell."}, {"method": "r²SCAN+rVV10, roughly, in the small cell", "above_the_lowest_eV": 1.09, "net_spin_μB": 1, "structure": "One B lies 0.06 Å along the normal and 0.50 Å sideways from a site of N, with 2 B at 1.63 and 1.72 Å and 1 N at 1.76 Å. One Br lies 1.55 Å along the normal and 0.09 Å sideways from a site of N, with 2 B at 2.05 Å. A site of B is empty. The sheet bends by 0.7 Å across the cell."}, {"method": "r²SCAN+rVV10, roughly, in the small cell", "above_the_lowest_eV": 1.13, "net_spin_μB": 1, "structure": "One B lies 0.62 Å sideways from a site of N, with 1 N at 1.59 Å and 2 B at 1.69 and 1.85 Å. One Br lies 2.14 Å along the normal and 0.40 Å sideways from a site of N, with 1 B at 2.02 Å. From it, that site's other neighbours are 1 B at 2.83 Å. A site of B is empty. The sheet bends by 0.5 Å across the cell."}], "run_times": ["r²SCAN+rVV10 single point in our DFT code (50 atoms): 9 s on 4 vCPUs (AMD EPYC).", "r²SCAN+rVV10 rough relaxations of the search, up to eight in turn, in our DFT code, 14 runs (49 atoms): 38 to 4,236 s each on 4 vCPUs (AMD EPYC 9755).", "relaxations with a learned potential, and not DFT (49 atoms): 10 s on one shared H100.", "r²SCAN+rVV10 single point in our DFT code, 6 runs (161 to 162 atoms): 28 to 163 s each on 16 vCPUs (AMD EPYC, AMD EPYC 9755).", "r²SCAN+rVV10 relaxation in our DFT code, 8 runs (161 atoms): 193 to 2,089 s each on 16 vCPUs (AMD EPYC 9755).", "HSE06 single point in our DFT code (162 atoms): 16 s on one H200.", "HSE06 relaxation in our DFT code, 10 runs (161 atoms): 14 to 54 s each on one H100.", "HSE06 search for a lower electronic state in our DFT code, 4 runs (161 atoms): 30 to 40 s each on one H100.", "r²SCAN+rVV10 search for a lower electronic state in our DFT code, 4 runs (161 atoms): 182 to 280 s each on 16 vCPUs (AMD EPYC 9755).", "screened hybrid single point in our DFT code (162 atoms): 33 s on one H200.", "screened hybrid single point with a search for a lower electronic state in our DFT code, 4 runs (161 atoms): 36 to 90 s each on one H100.", "rev-vdW-DF2 single point in our DFT code (162 atoms): 27 s on 16 vCPUs (AMD EPYC).", "rev-vdW-DF2 relaxation with a search for a lower electronic state in our DFT code, 4 runs (161 atoms): 155 to 710 s each on 16 vCPUs (AMD EPYC 9755).", "r²SCAN+rVV10 spin–orbit single point in our DFT code (162 atoms): 14 s on one H200.", "r²SCAN+rVV10 spin–orbit single point with a search for a lower electronic state in our DFT code, 4 runs (161 atoms): 15 to 30 s each on one H100."]}